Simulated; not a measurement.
{"formula": "NaRhO2", "space_group": "R-3m", "property": "point defect", "of": {"defect": "O vacancy"}, "method": {"name": "DD-RSH-CAM supercell at one k-point, with the atoms held where r²SCAN left them after a search in PBEsol, and corrected for its size", "program": "VASP 6.6.1, with our DFT code for the band gap and the permittivities, and pydefect 0.10.1 for the correction", "known_error": "Seven anion vacancies' levels were 0.2 eV from measured ones on average."}, "notes": ["Charges from +2 to −2 were calculated, in a supercell of 80 atoms whose images lie 10.3 Å apart. There, at one mean-value k-point, away from Γ, VASP relaxed eleven defect structures with PBEsol, and then, with r²SCAN, the best at each charge that the defect held. A relaxation stops, often at its first step in the second functional, once it is predicted to gain under 4 meV more in the first or 8 meV in the second, and that gain is counted. One that runs out of steps may have up to 50 meV left. The size correction (after Kumagai and Oba) uses a static permittivity of 6.0 to 11.0 by axis.", "VASP then ran DD-RSH-CAM on three of the defect's structures and on the perfect cell, with the atoms held. Those are the states that were stable in r²SCAN or might become so, and the hybrid hasn't tested any other charge. The valence-band top is the perfect cell's highest level, moved by r²SCAN's step from its k-point to the true top, and the gap of 4.4 eV is DD-RSH-CAM's by our DFT code. DD-RSH-CAM's share of exact exchange falls from 100% at short range to 17% at long range, which is the inverse of the crystal's electronic permittivity, and is half way between at 0.3 Å. Where a band edge is made of d levels whose shell isn't full, DD-RSH-CAM's gap can be far too wide: by 1 to 3 eV in the monoxides from MnO to NiO (Liu et al., 2020, J. Phys.: Condens. Matter 32, 015502). In our tests it is 0.7 eV too wide in TiO₂, whose shell is empty, and in LiCoO₂, whose cobalt has no moment, it is 6.5 eV where HSE06 gives 4.2.", "Each charge's spin was chosen at a k-point that splits degenerate levels, and in PBEsol unless another came close there, so a higher one may be the true one.", "The remaining notes are on the crystal's structure and ground state.", "In our tests on compounds of Rh, Ir, Pd, Pt or Au with oxygen or a halogen, the gap in r²SCAN was typically 30 to 50% narrower than HSE06's, which may itself be too wide."], "caution": "Some of these results are doubtful; see the notes after them.", "structure": {"cell": {"a": 3.116, "c": 15.318}, "sites": [["Na", "3a", 0, 0, 0], ["Rh", "3b", 0, 0, 0.5], ["O", "6c", 0, 0, 0.2337]], "relaxed_in": "r²SCAN", "starting_structure": "a measured one from the Crystallography Open Database"}, "values": {"host_band_gap_eV": 4.35, "stable_charges": [0, -1, -2], "transition_levels": [{"charges": "0/-1", "above_valence_band_eV": 2.78, "below_conduction_band_eV": 1.57}, {"charges": "-1/-2", "above_valence_band_eV": 3.32, "below_conduction_band_eV": 1.03}]}, "ground_state": {"method": "r²SCAN", "program": "our DFT code", "energy_above_hull_meV_per_atom": 0, "magnetic_order": "none"}, "notes_on_the_results": {"notes": ["As the Fermi level rises through the gap, the defect's charge goes from 0 to −1, then −2. (0/−1) lies 2.78 eV above the valence-band top and 1.57 eV below the conduction-band bottom. (−1/−2) lies 3.32 eV above the valence-band top and 1.03 eV below the conduction-band bottom. No positive state was found to be stable in the gap.", "Counting from the valence-band top, the study from r²SCAN's energies, in HSE06's gap of 3.2 eV, has (0/−1) at 2.43 eV; (−1/−2) at 2.87 eV. That puts (0/−1) 0.79 eV and (−1/−2) 0.35 eV below HSE06's conduction-band bottom.", "At a charge of 0, its 3 nearest Rh (at first 2.07 Å away) move about 0.1 Å inwards, and its 3 nearest Na (at first 2.36 Å away) move about 0.05 Å outwards. At a charge of −1, with one unpaired electron and 81% of the atoms' spin on three Rh, its 3 nearest Rh (at first 2.07 Å away) move about 0.1 Å inwards, and its 3 nearest Na (at first 2.36 Å away) move by under 0.05 Å on average. At a charge of −2, with two unpaired electrons and 84% of the atoms' spin on three Rh, its 3 nearest Rh (at first 2.07 Å away) move about 0.15 Å inwards, and its 3 nearest Na (at first 2.36 Å away) move by under 0.05 Å on average.", "At a charge of −1, DD-RSH-CAM leaves a force of 0.8 eV/Å, net of any in the perfect cell, on an atom, so that state might gain up to some tenths of an eV by relaxing."]}, "run_times": {"this_property": ["Our DFT code, r²SCAN DFPT permittivity and Born charges with their ground state (4 atoms, 432 k-points, further k-points of its own for the field's response): 11 s on 4 vCPUs (AMD EPYC).", "Our DFT code, RPA@r²SCAN dielectric matrix at one q-point with its ground state (4 atoms, 16 k-points, 385 empty bands, 150 eV screening cutoff): 3 s on 4 vCPUs (Intel Xeon).", "Our DFT code, DD-RSH-CAM single point (4 atoms, 256 k-points): 12 s on 16 vCPUs (Intel Xeon).", "Our DFT code, DD-RSH-CAM's screened stand-in single point with band energies (4 atoms, 256 k-points, bands at 3 k-points): 16 s on 16 vCPUs (Intel Xeon).", "Our DFT code, r²SCAN single point (4 atoms, 256 k-points): 4 s on 4 vCPUs (Intel Xeon).", "Our DFT code, HSE06 single point with band energies (4 atoms, 256 k-points, bands at 3 k-points): 19 s on 16 vCPUs (Intel Xeon).", "Our DFT code, r²SCAN single point with band energies (4 atoms, 500 k-points, bands at 4 k-points): 5 s on 4 vCPUs (Intel Xeon).", "Our DFT code, r²SCAN DFPT Γ-point phonons, permittivity and Born charges with their ground state (4 atoms, 432 k-points, further k-points of its own for the field's response): 22 s on 4 vCPUs (AMD EPYC).", "pydefect, finite-size charge corrections, 13 runs: 2 to 3 s each on 4 vCPUs (AMD EPYC), summing to 30 s.", "Its runs, timed or not, include those on the perfect crystal, and the semilocal search for the defect's structures."]}}